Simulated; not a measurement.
{"formula": "Sr2MgZn3", "space_group": "Fmmm", "property": "relaxed structure and formation energy", "method": {"name": "r²SCAN", "program": "dft", "known_error": "On alloys and other crystals with few anions or none in our tests, it missed measured formation enthalpies by 0.05 eV per atom and volumes by 1.5% on average. Its competing phases and elements may have used any of our builds. Put on one zero, their energies agreed within 0.13 meV per atom in nine of ten, but about one magnetic run in fifty ended in another state."}, "notes": ["A learned potential took the relaxation's first steps, and DFT finished it. No distortion of lower symmetry was looked for, except any that an order of spins or orbitals brings, so the crystal may be unstable against one.", "The hull is built from a list of measured and predicted phases of these elements, in the same method. Most of those were relaxed by a learned potential and then loosely by DFT, which in a few left the potential's cell as it was.", "The states at the Fermi level are averaged over about 0.1 eV.", "A label such as Sr1 counts that element's sites, in the structure's order.", "The formation energy is relative to fcc Sr (ferromagnetic in r²SCAN, unlike the real metal; the moments lower that metal by about 8 meV per Sr atom), hcp Mg and hcp Zn.", "Our list of phases has no other structure of this formula, so none was compared."], "values": {"formation_energy_eV_per_atom": -0.154, "energy_above_hull_meV_per_atom": 58, "cohesive_energy_eV_per_atom": 1.77, "band_gap_eV": 0.0, "states_at_fermi_level_per_eV_per_atom": 0.74, "unenhanced_sommerfeld_coefficient_mJ_per_K2_per_mol_of_atoms": 1.75, "density_g_per_cm3": 4.04, "volume_Å3_per_atom": 27.13, "magnetic_order": "none", "dimensions_of_bonding": 3, "is_polar": false, "nearest_neighbours_Å": {"Zn–Zn": 2.59, "Mg–Zn": 2.79, "Sr–Zn": 3.36, "Sr–Mg": 3.45}, "neighbours": {"Sr1": "4 Mg at 3.45 Å and 8 Zn at 3.49 Å", "Sr2": "10 Zn (6 at 3.36 and 4 at 3.51 Å) and 2 Mg at 3.46 Å", "Mg": "3 Zn at 2.79 Å and 6 Sr (4 at 3.45 and 2 at 3.46 Å)", "Zn1": "2 Zn at 2.59 Å, 1 Mg at 2.79 Å and 6 Sr (2 at 3.36 and 4 at 3.49 Å)", "Zn2": "2 Zn at 2.59 Å, 1 Mg at 2.79 Å and 6 Sr (2 at 3.36, 2 at 3.49 and 2 at 3.51 Å)"}, "lowest_mixture_of_other_formulas": [{"formula": "SrZn2", "space_group": "Imma", "share_of_atoms": 0.75, "formation_energy_eV_per_atom": -0.246, "structure_is_from": "the Materials Project"}, {"formula": "SrMg2", "space_group": "P6_3/mmc", "share_of_atoms": 0.25, "formation_energy_eV_per_atom": -0.111, "structure_is_from": "the Materials Project"}], "energy_above_that_mixture_meV_per_atom": 58}, "structure": {"cell": {"a": 8.655, "b": 9.333, "c": 16.123}, "sites": [["Sr", "8f", 0.25, 0.25, 0.25], ["Sr", "8g", 0.2481, 0, 0], ["Mg", "8i", 0, 0, 0.3333], ["Zn", "8i", 0, 0, 0.1604], ["Zn", "16m", 0, 0.2404, 0.0803]], "relaxed_in": "r²SCAN", "before_relaxation": {"source": "a calculated one from the Alexandria database", "space_group": "Fmmm", "cell": {"a": 8.562, "b": 9.461, "c": 16.33}, "sites": [["Sr", "8f", 0.25, 0.25, 0.25], ["Sr", "8g", 0.2471, 0, 0], ["Mg", "8i", 0, 0, 0.3335], ["Zn", "8i", 0, 0, 0.1615], ["Zn", "16m", 0, 0.2421, 0.081]]}}, "notes_on_the_results": {"notes": ["No lower state came from starting with parallel spins."]}, "run_times": {"relaxation_and_ground_state": ["The learned potential PET-MAD, first guess at the structure, which DFT may not use (12 atoms): 14 s on 4 vCPUs (AMD EPYC).", "r²SCAN single point, 3 runs (12 atoms): from 13 s (128 k-points, light settings) to 22 s (252 k-points) on 4 vCPUs, summing to 51 s.", "r²SCAN single point, 2 runs (12 atoms, 128 k-points, spin-polarised, light settings): 6 to 10 s each on 16 vCPUs (AMD EPYC).", "r²SCAN relaxation (12 atoms, 128 k-points, 5 steps): 11 s on 16 vCPUs (AMD EPYC).", "r²SCAN single point with band energies (12 atoms, 147 k-points, bands at 137 k-points): 13 s on 16 vCPUs (AMD EPYC).", "Together these used 15 vCPU-minutes."]}}